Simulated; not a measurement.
{"material": "Rh5Ga2As", "space_group": "Pbam (55)", "method": "Plane-wave PAW DFT in our DFT code, on a perfect, fully ordered crystal, which may really be disordered, or stable only at another pressure or temperature. The main method, r²SCAN, relaxed it at 0 K within its space group, and searched its primitive cell for a lower electronic or magnetic state. Its Fermi surface is in r²SCAN, PBEsol, LAK (the meta-GGA of Lebeda, Aschebrock and Kümmel), HSE06 and r²SCAN with spin–orbit coupling, all from that structure and any moments, with no further search. Spin–orbit coupling is left out unless it's named. The interpolated bands were cut into sheets at a row of energies, for a thermal mean at 295 K, and Chambers's formula was summed over the electrons' semiclassical orbits on them, without magnetic breakdown. Except in any section on phonons, the scattering isn't calculated. Every state is assumed to have either the same mean free path λ or the same relaxation time, whose size then cancels from the weak-field Hall coefficient. In r²SCAN with spin–orbit coupling the sheets are the program's coarser ones, since the run with the usual ones failed. The Hall tensors for assumed scattering in r²SCAN, PBEsol, LAK, HSE06 and r²SCAN with spin–orbit coupling, at 295 K, and any bands' parts of them, come instead from further runs, in which our own code summed the weak-field limit of Chambers's formula over the sheets' triangles, with no orbits. Those sheets were cut at the usual accuracy.", "definitions": "The Hall tensor R is that of E = (R B) × J, and is negative for electrons. Its mean is a third of its trace. The Hall density is 1/|eR|, from that mean, and counts the carriers only for a single round pocket. ρλ is the resistivity times an equal path, and its mean is that of the mean conductivity. The Hall mobility is the size of the mean R over the mean resistivity, so in an anisotropic metal it mixes directions. It's left out where the anisotropy is extreme, or puts it above the mobility for every choice of axes. The ballistic conductance is per area of the named plane. x lies along a, y in the plane of a and b, and z at right angles to both.", "tests": "Our tests, as shares of a Hall tensor's largest component (or of 0.5e-10 m³/C, if that is more), for assumed scattering: in the main method, finer meshes and sheets moved about 4,000 metals' tensors at 0 K by a median 0.3%, about one in 100 by over 10%, and the worst by 56%. Our own sum over the triangles stands in for the orbits where the usual sheets failed, where ρλ differs over tenfold between directions, or where the tensors at 0 and 295 K lie very far apart. In PBEsol, VASP with BoltzTraP2 repeated 131 cells of up to 8 atoms within a median 2.5% for equal paths and 5% for equal times, though a tenth were over about 20% off, and the worst 73%. The finer settings moved the mean transverse magnetoresistance at 100 T nm by a median 0.3% of itself and up to 20%, where it's over 0.001%. HSE06's k-mesh is twice as coarse as the others', and neither it nor the phonons' meshes were tested.", "lab_check": "Our Hall coefficients missed their lab check, which was fixed beforehand for equal paths. In 15 nonmagnetic compounds at room temperature, two of them silicides and none an aluminide, the main method's differed from the measured ones by a median 59%, with one sign wrong, and 5 of 14 elements' signs were wrong too. For equal times the compounds' differed by 57%, with no sign wrong. With the phonons' own scattering they differed by 39%, with no sign wrong, in the 14 that gave a value. Most of the measurements are of films or were read off figures, and three doubtful ones were left out. Other studies of three of our worst misses, which we looked for only afterwards, differ from those used by up to tenfold and lie nearer to ours, so these figures may overstate our errors up to twofold.", "doubts": ["Some of these results are doubtful; see the notes after them."], "with_the_phonons'_scattering": "Its phonons weren't calculated, so its stability is unchecked too.", "Hall_coefficient_at_295_K_for_assumed_scattering_1e-10_m3_C": {"r²SCAN": {"equal_mean_free_paths": {"field along a": 0.694, "field along b": 0.418, "field along c": 0.978, "mean": 0.696}, "equal_relaxation_times": {"field along a": 1.61, "field along b": 2.61, "field along c": 1.75, "mean": 1.99}}, "PBEsol": {"equal_mean_free_paths": {"field along a": 0.84, "field along b": 0.441, "field along c": 0.636, "mean": 0.639}, "equal_relaxation_times": {"field along a": 1.49, "field along b": 2.4, "field along c": 1.4, "mean": 1.76}}, "LAK": {"equal_mean_free_paths": {"field along a": 0.553, "field along b": 0.55, "field along c": 1.43, "mean": 0.846}, "equal_relaxation_times": {"field along a": 1.7, "field along b": 2.75, "field along c": 1.95, "mean": 2.13}}, "HSE06": {"equal_mean_free_paths": {"field along a": 0.953, "field along b": 0.477, "field along c": 1.64, "mean": 1.02}, "equal_relaxation_times": {"field along a": 3.46, "field along b": 2.95, "field along c": 2.51, "mean": 2.97}}, "r²SCAN with spin–orbit coupling": {"equal_mean_free_paths": {"field along a": 0.608, "field along b": 0.62, "field along c": 0.775, "mean": 0.668}, "equal_relaxation_times": {"field along a": 0.907, "field along b": 2.13, "field along c": 1.48, "mean": 1.51}}}, "its_mean_for_equal_paths": {"sign": "All 5 methods with a value have it positive, though they share that assumption.", "range_across_methods_1e-10_m3_C": 0.381, "as_percent_of_their_mean_size": 49.0}, "from_that_mean": {"r²SCAN": {"sign": "as of holes", "Hall_density_1e22_per_cm3": 8.96, "Hall_density_per_atom": 1.25, "Hall_mobility_for_each_nm_of_path_cm2_V_s": 0.393}, "PBEsol": {"sign": "as of holes", "Hall_density_1e22_per_cm3": 9.77, "Hall_density_per_atom": 1.36, "Hall_mobility_for_each_nm_of_path_cm2_V_s": 0.363}, "LAK": {"sign": "as of holes", "Hall_density_1e22_per_cm3": 7.38, "Hall_density_per_atom": 1.03, "Hall_mobility_for_each_nm_of_path_cm2_V_s": 0.474}, "HSE06": {"sign": "as of holes", "Hall_density_1e22_per_cm3": 6.09, "Hall_density_per_atom": 0.85, "Hall_mobility_for_each_nm_of_path_cm2_V_s": 0.545}, "r²SCAN with spin–orbit coupling": {"sign": "as of holes", "Hall_density_1e22_per_cm3": 9.34, "Hall_density_per_atom": 1.3, "Hall_mobility_for_each_nm_of_path_cm2_V_s": 0.36}}, "by_band_in_r²SCAN_for_equal_paths": {"about": "The bands near the Fermi level, upwards in energy, but for those with next to no part. Two that a screw axis sticks together on a face of the zone count as one.", "bands": [{"percent_of_the_conductivity": 0.5, "part_of_the_mean_Hall_coefficient_1e-10_m3_C": 0.212}, {"percent_of_the_conductivity": 54.4, "part_of_the_mean_Hall_coefficient_1e-10_m3_C": 2.69}, {"percent_of_the_conductivity": 44.9, "part_of_the_mean_Hall_coefficient_1e-10_m3_C": -2.1}, {"percent_of_the_conductivity": 0.2, "part_of_the_mean_Hall_coefficient_1e-10_m3_C": -0.103}]}, "magnetoresistance": {"about": "The rise of the resistivity in a field, in % and to no finer than 0.001, for equal paths. It depends only on the field times the path. A mean is over fields and currents along x, y and z. These values have no lab check.", "transverse_mean": {"r²SCAN": {"100 T nm": 2.4, "1000 T nm": 55.0}, "PBEsol": {"100 T nm": 2.4, "1000 T nm": 55.0}, "LAK": {"100 T nm": 2.4, "1000 T nm": 56.0}, "HSE06": {"100 T nm": 2.0, "1000 T nm": 50.0}, "r²SCAN with spin–orbit coupling": {"100 T nm": 2.6, "1000 T nm": 72.0}}, "longitudinal_mean": {"r²SCAN": {"100 T nm": 1.2, "1000 T nm": 23.0}, "PBEsol": {"100 T nm": 1.2, "1000 T nm": 23.0}, "LAK": {"100 T nm": 1.2, "1000 T nm": 23.0}, "HSE06": {"100 T nm": 1.1, "1000 T nm": 24.0}, "r²SCAN with spin–orbit coupling": {"100 T nm": 0.94, "1000 T nm": 19.0}}, "in_r²SCAN_at_100_T_nm": {"field along x": {"current along x": 1.3, "current along y": 3.0, "current along z": 1.3}, "field along y": {"current along x": 3.7, "current along y": 1.5, "current along z": 1.4}, "field along z": {"current along x": 2.5, "current along y": 2.5, "current along z": 0.76}}}, "Fermi_surface": {"r²SCAN": {"rho_lambda_1e-16_ohm_m2": {"along a": 19.1, "along b": 21.2, "along c": 14.3, "mean": 17.7}, "mean_speed_1e5_m_s": 2.5, "ballistic_conductance_1e15_S_m2": {"(001)": 0.491, "(100)": 0.411, "(010)": 0.381, "(110)": 0.404, "(101)": 0.453, "(011)": 0.476, "(111)": 0.446}}, "PBEsol": {"rho_lambda_1e-16_ohm_m2": {"along a": 19.1, "along b": 20.9, "along c": 14.2, "mean": 17.6}, "mean_speed_1e5_m_s": 2.41, "ballistic_conductance_1e15_S_m2": {"(001)": 0.493, "(100)": 0.412, "(010)": 0.384, "(110)": 0.406, "(101)": 0.455, "(011)": 0.479, "(111)": 0.448}}, "LAK": {"rho_lambda_1e-16_ohm_m2": {"along a": 18.9, "along b": 21.6, "along c": 14.5, "mean": 17.8}, "mean_speed_1e5_m_s": 2.5, "ballistic_conductance_1e15_S_m2": {"(001)": 0.484, "(100)": 0.413, "(010)": 0.376, "(110)": 0.404, "(101)": 0.45, "(011)": 0.47, "(111)": 0.443}}, "HSE06": {"rho_lambda_1e-16_ohm_m2": {"along a": 19.6, "along b": 23.9, "along c": 15.0, "mean": 18.8}, "mean_speed_1e5_m_s": 3.23, "ballistic_conductance_1e15_S_m2": {"(001)": 0.463, "(100)": 0.396, "(010)": 0.353, "(110)": 0.38, "(101)": 0.434, "(011)": 0.449, "(111)": 0.425}}, "r²SCAN with spin–orbit coupling": {"rho_lambda_1e-16_ohm_m2": {"along a": 21.2, "along b": 22.9, "along c": 14.2, "mean": 18.6}, "mean_speed_1e5_m_s": 2.36, "ballistic_conductance_1e15_S_m2": {"(001)": 0.482, "(100)": 0.377, "(010)": 0.354, "(110)": 0.373, "(101)": 0.441, "(011)": 0.468, "(111)": 0.433}}}, "at_0_K": {"Hall_coefficient_1e-10_m3_C": {"r²SCAN": {"equal_mean_free_paths": {"field along a": 1.95, "field along b": 1.68, "field along c": -2.94, "mean": 0.228}, "equal_relaxation_times": {"field along a": 2.35, "field along b": 4.78, "field along c": 1.68, "mean": 2.94}}}, "largest_change_of_a_component_with_finer_meshes_and_sheets_in_r²SCAN": {"equal_mean_free_paths": {"1e-10_m3_C": 0.01, "percent_of_the_largest_component": 0.3}, "equal_relaxation_times": {"1e-10_m3_C": 0.004, "percent_of_the_largest_component": 0.1}}}, "copper_calculated_likewise": {"Hall_coefficient_at_295_K_1e-10_m3_C": {"with_the_phonons'_scattering": {"r²SCAN": -0.399, "PBEsol": -0.389, "RPBE": -0.477}, "equal_mean_free_paths": {"r²SCAN": -0.357, "PBEsol": -0.358, "LAK": -0.35, "HSE06": -0.375}, "equal_relaxation_times": {"r²SCAN": -0.452, "PBEsol": -0.453, "LAK": -0.444, "HSE06": -0.472}}, "transverse_magnetoresistance_at_100_T_nm_percent": {"r²SCAN": 0.027, "PBEsol": 0.027, "LAK": 0.027, "HSE06": 0.028}}, "structure_in_r²SCAN": {"conventional_cell": {"lengths_A": [5.4534, 10.186, 4.0172], "angles_deg": [90.0, 90.0, 90.0]}, "primitive_vectors_A": [[5.4534, 0.0, 0.0], [0.0, 10.186, 0.0], [0.0, 0.0, 4.0172]], "fractional_sites": [["Rh", 0.0, 0.0, 0.0], ["Rh", 0.5, 0.5, 0.0], ["Rh", 0.1376, 0.276, 0.0], ["Rh", 0.8624, 0.724, 0.0], ["Rh", 0.3624, 0.776, 0.0], ["Rh", 0.6376, 0.224, 0.0], ["Rh", 0.167, 0.6035, 0.5], ["Rh", 0.833, 0.3965, 0.5], ["Rh", 0.333, 0.1035, 0.5], ["Rh", 0.667, 0.8965, 0.5], ["Ga", 0.1123, 0.8503, 0.5], ["Ga", 0.8877, 0.1497, 0.5], ["Ga", 0.3877, 0.3503, 0.5], ["Ga", 0.6123, 0.6497, 0.5], ["As", 0.0, 0.5, 0.0], ["As", 0.5, 0.0, 0.0]]}, "notes_on_the_results": {"doubts": ["In HSE06 the program warned of a possible lower state, with a gap or unpaired spins, though true metals can get that warning too. None was searched for.", "In r²SCAN its bands' parts of the mean Hall coefficient for equal paths nearly cancel, so unequal scattering could change even its sign.", "In r²SCAN, HSE06 and r²SCAN with spin–orbit coupling the Hall tensor's terms change sharply with energy, which our row of energies may not resolve, so at 295 K it may be 10% off or more."]}, "run_times": ["r²SCAN relaxation of the crystal, with a search for lower electronic states, in our DFT code (16 atoms): 332 s on 32 vCPUs (AMD EPYC 9755).", "r²SCAN Fermi sheets at 295 K, with their orbits in a magnetic field, in our DFT code (16 atoms): 445 s on 16 vCPUs (Intel Xeon).", "r²SCAN Fermi sheets at 0 K, with their orbits in a magnetic field, in our DFT code, 2 runs (16 atoms): 78 to 148 s each on 16 vCPUs (AMD EPYC, Intel Xeon).", "PBEsol Fermi sheets at 295 K, with their orbits in a magnetic field, in our DFT code (16 atoms): 430 s on 16 vCPUs (Intel Xeon).", "LAK Fermi sheets at 295 K, with their orbits in a magnetic field, in our DFT code (16 atoms): 175 s on 16 vCPUs (AMD EPYC 9R45).", "HSE06 Fermi sheets at 295 K, with their orbits in a magnetic field, in our DFT code (16 atoms): 341 s on 16 vCPUs (Intel Xeon).", "r²SCAN with spin–orbit coupling Fermi sheets at 295 K, with their orbits in a magnetic field, in our DFT code, in which at least one calculation stopped for want of memory: 352 s on 16 vCPUs (AMD EPYC).", "r²SCAN with spin–orbit coupling Fermi sheets at 295 K, with their orbits in a magnetic field, in our DFT code (16 atoms): 161 s on 16 vCPUs (AMD EPYC).", "r²SCAN Fermi sheets at 295 K, for the sum over their triangles, in our DFT code (16 atoms): 316 s on 16 vCPUs (AMD EPYC).", "PBEsol Fermi sheets at 295 K, for the sum over their triangles, in our DFT code (16 atoms): 583 s on 16 vCPUs (Intel Xeon).", "LAK Fermi sheets at 295 K, for the sum over their triangles, in our DFT code (16 atoms): 910 s on 16 vCPUs (Intel Xeon).", "HSE06 Fermi sheets at 295 K, for the sum over their triangles, in our DFT code (16 atoms): 1,133 s on 16 vCPUs (Intel Xeon).", "r²SCAN with spin–orbit coupling Fermi sheets at 295 K, for the sum over their triangles, in our DFT code (16 atoms): 2,689 s on 16 vCPUs (Intel Xeon)."]}